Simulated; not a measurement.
{"material": "amorphous Zn₀.₇Ti₀.₃O₁.₃ on GaN", "family": "amorphous insulators on GaN and silicon carbide", "design": {"channel": "GaN", "host": "Zn", "guest": "Ti", "share": 0.3, "nitrogen": 0}, "what": "one cell of amorphous Zn₀.₇Ti₀.₃O₁.₃", "formula": "Ti16Zn38O70", "method": "Quenched from the melt with the learned potential PET-MAD, which also gave the vibrations, and relaxed with its cell in r²SCAN (our DFT code). The gap with vibrations is from one snapshot, so its difference from the gap at rest is noisy. A gap is at Γ. It passes over one filled level for every 20 anions, and up to as many empty ones that are spread over fewer than ten atoms. The optical permittivity is from r²SCAN in VASP.", "check_against_measurements": {"summary": "Barriers for holes were compared with 18 photoemission values from three groups, mostly of simple oxides on GaN. A change of insulator within one group's values was 0.63 eV off, against 1.03 eV for predicting no change, but among the metal oxides alone it was hardly better than predicting no change. Barriers for electrons failed the same check (1.6 eV off, no better than no change), and oxynitrides, the interface's own dipole and the other properties are unchecked.", "properties": {"barrier for holes": {"bar": "missed, with an error in a change of 0.63 eV, where 0.5 was allowed and predicting no change gives 1.03", "least_change_taken_as_resolved": "0.65 eV"}}, "failed": {"barrier for electrons": "an error in a change of 1.63 eV, against a bar of 0.50 and 1.60 for predicting no change"}}, "known_limit": "Against 12 measured cases on GaN and SiC, ten of this method's conduction edges were within about 0.8 eV, as often high as low. MgO's was about 3 eV too low, and that of an oxide of Al and Ti 1.5 eV too high. So a change in the barrier for electrons between insulators was no better than predicting none.", "caveats": ["By our own rule, a cell is partly crystallised if its cations' strongest Bragg peak is over half a perfect crystal's. Glassy ones have 0.15 to 0.4 of it, and some lie between.", "The hybrid's gaps of these glasses can miss those of real films by about 2 eV either way. Silica's is 9.9 eV against a measured 8.9 (Afanas'ev and Stesmans, 2000), and MgO's barriers on GaN are 2.3 eV for holes and 0.1 for electrons, against a measured 1.2 and 2.8 (Supardan and colleagues, 2019)."], "quench_ps": 15.6, "partly_crystallised": false, "density_g_cm3": 4.886, "optical_permittivity_zz": 4.494, "gap_ev": {"r2scan": 2.642, "hse06": 3.853, "dielectric_dependent_pbe0": 4.32, "dielectric_dependent_pbe0_with_vibrations": 4.05}, "cations": {"Ti": {"anions_around": 5.312, "median_bond_angstrom": 1.906}, "Zn": {"anions_around": 4.158, "median_bond_angstrom": 1.986}}, "largest_force_left_ev_angstrom": 0.079, "structure_from_learned_potential": {"lattice_angstrom": [[11.457, 0.0, 0.0], [0.0, 11.457, 0.0], [0.0, 0.0, 11.457]], "sites_fractional": [["Ti", 0.5721, 0.6085, 0.2708], ["Zn", 0.6988, 0.5583, 0.5593], ["O", 0.4151, 0.0078, 0.7441], ["Ti", 0.5727, 0.521, 0.9956], ["O", 0.5488, 0.5701, 0.6386], ["O", 0.4566, 0.8632, 0.9845], ["O", 0.123, 0.371, 0.7232], ["Zn", 0.702, 0.081, 0.9851], ["Zn", 0.9691, 0.9622, 0.3484], ["O", 0.628, 0.6821, 0.9354], ["Zn", 0.439, 0.0373, 0.4003], ["O", 0.3529, 0.152, 0.3051], ["Ti", 0.2464, 0.2257, 0.9995], ["O", 0.1133, 0.9457, 0.7824], ["O", 0.7303, 0.959, 0.4089], ["O", 0.7887, 0.2219, 0.3829], ["Zn", 0.6367, 0.3022, 0.1639], ["Zn", 0.999, 0.9309, 0.6588], ["O", 0.6179, 0.8208, 0.6532], ["Zn", 0.512, 0.1084, 0.6459], ["O", 0.1947, 0.1318, 0.6175], ["O", 0.4276, 0.7149, 0.7661], ["O", 0.7826, 0.5119, 0.9756], ["O", 0.7676, 0.7205, 0.5082], ["Zn", 0.1472, 0.8009, 0.5009], ["Zn", 0.7247, 0.2448, 0.6942], ["O", 0.0517, 0.9564, 0.5006], ["O", 0.1895, 0.5206, 0.2487], ["Ti", 0.0943, 0.6203, 0.9794], ["O", 0.5557, 0.319, 0.3111], ["O", 0.4195, 0.5639, 0.2747], ["Ti", 0.0856, 0.6532, 0.2622], ["Zn", 0.868, 0.729, 0.646], ["Zn", 0.8175, 0.6472, 0.3672], ["O", 0.3128, 0.9043, 0.253], ["Zn", 0.696, 0.9465, 0.7356], ["O", 0.7745, 0.6136, 0.7412], ["O", 0.634, 0.5224, 0.1475], ["Zn", 0.9614, 0.3234, 0.6665], ["Zn", 0.7631, 0.4548, 0.8107], ["O", 0.33, 0.0931, 0.0239], ["O", 0.1036, 0.9771, 0.0809], ["O", 0.4691, 0.1924, 0.5071], ["Zn", 0.1643, 0.8687, 0.1921], ["O", 0.1339, 0.7107, 0.1192], ["Ti", 0.2918, 0.5562, 0.3872], ["O", 0.5506, 0.7339, 0.1565], ["Zn", 0.8648, 0.9155, 0.8963], ["O", 0.796, 0.367, 0.1974], ["O", 0.995, 0.358, 0.3106], ["O", 0.6759, 0.5341, 0.3825], ["O", 0.1917, 0.7094, 0.3659], ["Zn", 0.6909, 0.3596, 0.4098], ["Zn", 0.4405, 0.0157, 0.9102], ["O", 0.5908, 0.4409, 0.8492], ["Ti", 0.6986, 0.0096, 0.2355], ["O", 0.9324, 0.1575, 0.5953], ["O", 0.2285, 0.5953, 0.7218], ["O", 0.5355, 0.9909, 0.257], ["Ti", 0.9047, 0.2326, 0.2674], ["Ti", 0.6039, 0.8146, 0.0224], ["Zn", 0.9369, 0.236, 0.9341], ["O", 0.9386, 0.4694, 0.5796], ["Zn", 0.1757, 0.7619, 0.7403], ["O", 0.9989, 0.8171, 0.2666], ["Zn", 0.0602, 0.5608, 0.6803], ["Ti", 0.5075, 0.288, 0.8924], ["O", 0.8566, 0.8829, 0.7285], ["O", 0.6798, 0.9229, 0.9066], ["Zn", 0.4585, 0.8293, 0.2636], ["O", 0.3661, 0.4301, 0.6754], ["O", 0.0251, 0.1359, 0.3523], ["O", 0.3418, 0.2978, 0.8879], ["O", 0.7229, 0.8904, 0.1309], ["O", 0.6939, 0.3788, 0.5826], ["O", 0.808, 0.6547, 0.1996], ["O", 0.9912, 0.5265, 0.1021], ["O", 0.5016, 0.9362, 0.5104], ["O", 0.4229, 0.5724, 0.0054], ["O", 0.6893, 0.0871, 0.6424], ["Zn", 0.0808, 0.3849, 0.1615], ["Zn", 0.1168, 0.8986, 0.9413], ["O", 0.268, 0.8415, 0.6151], ["Zn", 0.2482, 0.4461, 0.8197], ["Zn", 0.6085, 0.6825, 0.7595], ["Zn", 0.3088, 0.4961, 0.1154], ["O", 0.0975, 0.3004, 0.5], ["O", 0.3647, 0.6368, 0.5039], ["O", 0.9705, 0.24, 0.1076], ["Zn", 0.152, 0.2058, 0.7563], ["Zn", 0.5335, 0.3972, 0.6521], ["O", 0.8497, 0.3077, 0.8002], ["O", 0.1969, 0.749, 0.9111], ["O", 0.5361, 0.357, 0.039], ["O", 0.923, 0.7827, 0.9805], ["O", 0.1602, 0.5192, 0.4944], ["O", 0.5711, 0.7493, 0.3764], ["O", 0.008, 0.5923, 0.8482], ["Zn", 0.236, 0.3734, 0.5761], ["Zn", 0.3691, 0.0426, 0.1759], ["Ti", 0.8259, 0.5096, 0.1285], ["Zn", 0.7822, 0.1017, 0.5012], ["O", 0.2011, 0.5085, 0.9719], ["O", 0.8688, 0.0462, 0.2354], ["Zn", 0.9665, 0.0637, 0.095], ["O", 0.0382, 0.732, 0.6269], ["Ti", 0.381, 0.5974, 0.6555], ["O", 0.6829, 0.1391, 0.145], ["Ti", 0.0653, 0.143, 0.5069], ["Ti", 0.026, 0.4502, 0.4474], ["Zn", 0.2517, 0.993, 0.6896], ["Ti", 0.6386, 0.8431, 0.4851], ["O", 0.2375, 0.326, 0.1189], ["O", 0.5547, 0.143, 0.9335], ["O", 0.9726, 0.5827, 0.3615], ["O", 0.1109, 0.2044, 0.9143], ["O", 0.3332, 0.3977, 0.4256], ["Ti", 0.4236, 0.2721, 0.3808], ["O", 0.869, 0.0764, 0.9504], ["Zn", 0.8785, 0.8005, 0.1439], ["O", 0.5518, 0.2524, 0.7378], ["Zn", 0.8516, 0.6552, 0.8931], ["Zn", 0.3669, 0.7208, 0.9283], ["Zn", 0.4379, 0.8544, 0.6534]]}, "structure_after_r2scan": {"lattice_angstrom": [[11.38, -0.084, -0.01], [-0.084, 11.306, 0.165], [-0.01, 0.165, 11.547]], "sites_fractional": [["Ti", 0.5783, 0.6061, 0.2768], ["Zn", 0.7071, 0.5512, 0.5662], ["O", 0.4112, 0.0121, 0.7446], ["Ti", 0.5671, 0.5262, 0.0059], ["O", 0.5483, 0.5577, 0.6341], ["O", 0.4566, 0.8618, 0.9792], ["O", 0.125, 0.3472, 0.7251], ["Zn", 0.7045, 0.0856, 0.9845], ["Zn", 0.9954, 0.9616, 0.3387], ["O", 0.6313, 0.6839, 0.9361], ["Zn", 0.3689, 0.9778, 0.4054], ["O", 0.3544, 0.1316, 0.3298], ["Ti", 0.2453, 0.2259, 0.0037], ["O", 0.1187, 0.0036, 0.7678], ["O", 0.7179, 0.9562, 0.402], ["O", 0.7884, 0.2109, 0.3815], ["Zn", 0.6361, 0.3022, 0.167], ["Zn", 0.0015, 0.9333, 0.6514], ["O", 0.6154, 0.8207, 0.6531], ["Zn", 0.5172, 0.1131, 0.6545], ["O", 0.1995, 0.1626, 0.5879], ["O", 0.4241, 0.7051, 0.7643], ["O", 0.7884, 0.511, 0.9839], ["O", 0.7652, 0.7245, 0.5105], ["Zn", 0.1572, 0.7984, 0.4923], ["Zn", 0.7295, 0.2437, 0.694], ["O", 0.0902, 0.9573, 0.4768], ["O", 0.1953, 0.519, 0.2439], ["Ti", 0.0884, 0.6331, 0.9787], ["O", 0.5572, 0.3082, 0.3145], ["O", 0.4268, 0.5591, 0.2871], ["Ti", 0.0884, 0.6534, 0.256], ["Zn", 0.8665, 0.7286, 0.6476], ["Zn", 0.8204, 0.6543, 0.3731], ["O", 0.3173, 0.9038, 0.2604], ["Zn", 0.705, 0.9403, 0.7355], ["O", 0.7686, 0.6123, 0.7449], ["O", 0.6354, 0.519, 0.153], ["Zn", 0.9589, 0.354, 0.6785], ["Zn", 0.7556, 0.4539, 0.8238], ["O", 0.3302, 0.0915, 0.0313], ["O", 0.106, 0.9802, 0.068], ["O", 0.4765, 0.227, 0.5357], ["Zn", 0.1765, 0.872, 0.1744], ["O", 0.1553, 0.7125, 0.1142], ["Ti", 0.2921, 0.5433, 0.384], ["O", 0.556, 0.7302, 0.1526], ["Zn", 0.87, 0.9169, 0.9031], ["O", 0.7963, 0.3716, 0.2093], ["O", 0.9955, 0.3624, 0.3145], ["O", 0.6801, 0.5328, 0.387], ["O", 0.1934, 0.6965, 0.3682], ["Zn", 0.6964, 0.3542, 0.4076], ["Zn", 0.437, 0.0208, 0.9119], ["O", 0.5862, 0.4516, 0.8618], ["Ti", 0.7042, 0.0105, 0.232], ["O", 0.93, 0.077, 0.5808], ["O", 0.222, 0.5898, 0.715], ["O", 0.542, 0.9913, 0.2256], ["Ti", 0.903, 0.2326, 0.2678], ["Ti", 0.6066, 0.818, 0.019], ["Zn", 0.9372, 0.2444, 0.9387], ["O", 0.9329, 0.5053, 0.5893], ["Zn", 0.1934, 0.7607, 0.7314], ["O", 0.0122, 0.814, 0.2566], ["Zn", 0.0533, 0.5804, 0.6842], ["Ti", 0.5071, 0.2948, 0.8979], ["O", 0.8638, 0.8735, 0.7404], ["O", 0.6831, 0.9269, 0.9058], ["Zn", 0.4672, 0.8303, 0.2472], ["O", 0.361, 0.4182, 0.6747], ["O", 0.0375, 0.1482, 0.3439], ["O", 0.3414, 0.3026, 0.8928], ["O", 0.7308, 0.894, 0.126], ["O", 0.7028, 0.3728, 0.5773], ["O", 0.8025, 0.6604, 0.2068], ["O", 0.9941, 0.5421, 0.112], ["O", 0.49, 0.9346, 0.5056], ["O", 0.4165, 0.5773, 0.0111], ["O", 0.6885, 0.0856, 0.6444], ["Zn", 0.0801, 0.387, 0.1673], ["Zn", 0.1316, 0.928, 0.9197], ["O", 0.273, 0.8544, 0.6101], ["Zn", 0.2354, 0.4387, 0.8184], ["Zn", 0.6027, 0.6726, 0.7585], ["Zn", 0.2984, 0.4962, 0.1062], ["O", 0.003, 0.291, 0.5281], ["O", 0.3564, 0.6254, 0.506], ["O", 0.9658, 0.2477, 0.11], ["Zn", 0.1263, 0.1785, 0.7603], ["Zn", 0.5265, 0.3768, 0.6277], ["O", 0.8494, 0.3122, 0.8027], ["O", 0.194, 0.7688, 0.8976], ["O", 0.531, 0.3578, 0.0467], ["O", 0.927, 0.7778, 0.9853], ["O", 0.1568, 0.4841, 0.489], ["O", 0.5671, 0.7488, 0.3734], ["O", 0.0027, 0.6023, 0.8483], ["Zn", 0.2356, 0.3442, 0.5797], ["Zn", 0.3908, 0.0594, 0.1813], ["Ti", 0.8252, 0.5156, 0.1367], ["Zn", 0.7788, 0.0858, 0.4998], ["O", 0.1916, 0.5168, 0.9638], ["O", 0.8811, 0.0405, 0.2393], ["Zn", 0.971, 0.0682, 0.0954], ["O", 0.0427, 0.7544, 0.6264], ["Ti", 0.3824, 0.5817, 0.653], ["O", 0.7063, 0.148, 0.1446], ["Ti", 0.0564, 0.1382, 0.4989], ["Ti", 0.0101, 0.449, 0.453], ["Zn", 0.2594, 0.0159, 0.6571], ["Ti", 0.6294, 0.8413, 0.4834], ["O", 0.2345, 0.3258, 0.1204], ["O", 0.5526, 0.146, 0.9459], ["O", 0.9736, 0.5871, 0.3617], ["O", 0.1086, 0.2079, 0.9249], ["O", 0.3285, 0.3817, 0.4213], ["Ti", 0.4275, 0.2599, 0.3919], ["O", 0.8727, 0.0795, 0.9511], ["Zn", 0.8807, 0.8037, 0.1443], ["O", 0.5641, 0.2588, 0.7508], ["Zn", 0.8433, 0.6609, 0.8943], ["Zn", 0.3624, 0.7224, 0.925], ["Zn", 0.4411, 0.8557, 0.6623]]}, "run_times": ["r²SCAN and HSE06 on the channel's crystal in our DFT code (4 atoms): 11 s on 16 vCPUs (Intel Xeon).", "melt, quench and vibrations of the glass with PET-MAD, 6 runs (124 atoms): 2,600 to 3,142 s each on 4 vCPUs (AMD EPYC).", "r²SCAN relaxation of the glass in our DFT code, 6 runs (124 atoms): 195 to 1,601 s each on 16 vCPUs (AMD EPYC, Intel Xeon).", "levels of the glass in our DFT code, once with HSE06 and twice with dielectric-dependent PBE0, 6 runs (124 atoms): 443 to 730 s each on 16 vCPUs (AMD EPYC, Intel Xeon).", "melt and quench of the insulator on the channel with PET-MAD, 10 runs (308 atoms): 1,702 to 4,162 s each on 16 vCPUs (AMD EPYC).", "r²SCAN relaxation of the stack in our DFT code, 10 runs (398 atoms): 483 to 1,217 s each on 16 vCPUs (AMD EPYC, Intel Xeon)."]}